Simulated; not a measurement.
{"material": "amorphous SiO₂/largely crystalline HfO₂ with an oxide layer of 75% B and 25% Sn", "family": "dipole layers between amorphous silica and largely crystalline hafnia", "design": {"dopant": "Sn", "codopant": "B", "share": 75}, "added_cations_1e14_per_cm2": {"B": 5.44, "Sn": 1.81}, "method": "Learned potentials made this structure. NEP89 quenched the two films, and PET-MAD relaxed them, and then, with every mass set to 25 u, melted the middle of the stack at 5000 K, held it at 3200 K for 4.5 ps, cooled it to 1400 K in 9 ps and then to 100 K, and relaxed it. r²SCAN at 500 eV (PAW, Γ point, dipole correction) then relaxed it for up to 12 steps, towards 0.12 eV/Å. Atoms tagged 0 stayed where the potentials put them, and those tagged 2 moved as one body. The undoped stacks' and crystalline oxides' values were calculated beforehand in the DFT code, with the same PAW files. A threshold shift is the vacuum step of a blank, which is the same stack with a layer of HfO₂, less this stack's.", "check_against_measurements": "This method missed its check: for six elements, differences between mean shifts were 0.32 V off, where 0.25 was allowed and predicting no change gives 0.44. That supports a large change's direction, and not its size. The other quantities are unchecked. No measured shift was compared for B. No measured shift was compared for Sn.", "limits": "There is no silicon channel, gate metal or fixed charge, and the layer was put at the interface by hand. The potentials have no explicit long-range electrostatics. PET-MAD's energies favour large dipoles more than r²SCAN's do, so it probably exaggerates differences between layers. The slab's free faces can set its gap. The melt's height is fixed by an assumed volume for each oxide, which the added thickness mostly repeats.", "note": "This is one small glass. Its step scatters from glass to glass by 0.6 to 1.2 V, depending on the layer, so only the mean of many is a prediction. A state's shares are as the DFT code divides it among the atoms, and another division would give other shares.", "zero_of_the_shifts": "The blank only adds HfO₂ to HfO₂, which should shift nothing, yet its vacuum step lies 0.26 ± 0.05 V from that of the stack with no layer, for an unknown cause. So the zero of these shifts is unsure by about that much, and those from the blank were mostly more negative than the measured ones. This layer's mean shift is negative from the blank and positive from the stack with no layer, so the calculation doesn't show which way it moves a threshold.", "threshold_shift_of_all_cells_V": {"mean": -0.013, "standard_error": 0.08, "cells": 111, "mean_from_the_stack_with_no_layer": 0.24}, "r2SCAN": {"vacuum_step_hafnia_less_silica_eV": -1.275, "slab_gap_eV": 3.612, "highest_filled_state_shares": {"O": 0.93, "Si": 0.0, "Hf": 0.06, "B": 0.0, "Sn": 0.0}, "lowest_empty_state_shares": {"O": 0.51, "Si": 0.01, "Hf": 0.23, "B": 0.02, "Sn": 0.22}, "threshold_shift_V": -0.333, "largest_force_left_eV_per_angstrom": 0.092, "dopants": {"B": {"effective_coordination_number": 2.93, "oxygen_bond_angstrom": 1.371, "share_of_its_oxygens_on_Si": 0.12, "share_of_its_oxygens_on_Hf": 0.82}, "Sn": {"effective_coordination_number": 5.08, "oxygen_bond_angstrom": 2.032, "share_of_its_oxygens_on_Si": 0.18, "share_of_its_oxygens_on_Hf": 0.73}}, "Si_O_Si_bridges": 44, "oxygens_on_one_Si": 8, "O_O_bonds": 0}, "structure_from_the_learned_potentials": {"cell_angstrom": [10.5, 10.5, 29.0], "elements": "O O O Si O Si O Si O O O Si Si O Si O Si O O Si O O O Si Si O O O Si Si O Si O Si O Si O Si O Si O O Si O Si O O O O Si O O O O O O O O O O Si O Si O Si O O O O O Si O Hf Hf O Hf O O O O O O Hf O Hf Hf O Hf O Hf O O O O O Hf Hf Hf O O Hf O Hf O O O O Hf Hf O O O Hf O O O Hf O O Hf O O O Hf O O O O O O Hf O Hf O O O Hf O O Hf O O Hf O O B O Sn B O O O Sn O B O O O O B O B B O O", "tags": "111010011010001111101001000000111001010101100100101101010011110010001110222112122122121111221112111212121121212122121122212221212111212212121221111111111111111111111", "positions_angstrom": [[2.855, 5.6, 10.098], [3.357, 3.96, 12.168], [4.4, 0.195, 9.899], [3.048, 6.274, 8.625], [6.129, 6.461, 10.291], [3.704, 4.766, 6.16], [3.866, 1.414, 7.67], [4.215, 10.372, 11.476], [1.551, 6.108, 14.926], [5.513, 8.206, 5.545], [6.838, 4.706, 12.19], [8.765, 9.824, 6.478], [5.03, 0.634, 8.487], [2.208, 0.648, 5.721], [1.394, 10.248, 12.064], [5.545, 0.401, 12.231], [5.788, 7.586, 9.152], [7.947, 9.773, 11.839], [8.188, 1.017, 9.991], [8.962, 6.721, 6.669], [4.4, 6.575, 13.318], [8.94, 5.704, 7.949], [10.147, 10.12, 5.633], [4.602, 8.181, 13.266], [7.987, 1.631, 8.464], [7.657, 6.452, 5.698], [0.04, 3.918, 9.106], [5.44, 9.821, 7.596], [5.764, 9.775, 5.988], [8.961, 4.293, 8.745], [2.836, 0.533, 12.074], [6.773, 10.063, 12.944], [0.48, 1.327, 9.291], [3.611, 1.467, 6.07], [2.461, 5.691, 5.557], [6.449, 4.904, 10.63], [8.666, 0.412, 7.668], [10.123, 2.341, 12.674], [1.766, 6.825, 7.804], [0.444, 10.18, 9.225], [6.324, 6.992, 7.742], [7.827, 4.399, 9.9], [3.474, 4.148, 10.562], [6.371, 1.542, 8.537], [6.106, 6.777, 6.137], [0.148, 0.767, 12.655], [8.414, 3.063, 7.815], [5.112, 5.533, 5.734], [4.104, 8.769, 11.797], [1.471, 6.856, 6.195], [6.794, 8.89, 9.627], [9.524, 9.417, 9.603], [4.819, 0.511, 5.393], [5.09, 4.059, 10.227], [8.879, 8.308, 7.074], [5.992, 2.924, 13.848], [3.632, 4.993, 7.78], [3.628, 3.132, 5.747], [3.788, 8.888, 14.46], [0.342, 2.981, 11.411], [8.066, 9.858, 10.226], [6.18, 8.588, 13.361], [1.202, 9.896, 6.14], [1.726, 8.403, 5.66], [7.334, 3.671, 13.33], [1.096, 9.805, 7.744], [4.09, 7.516, 8.823], [7.354, 10.024, 5.661], [8.533, 2.697, 12.766], [2.489, 3.033, 9.861], [0.882, 2.781, 9.9], [10.402, 6.494, 5.927], [4.249, 9.335, 23.173], [9.506, 9.33, 23.185], [5.396, 0.582, 23.607], [3.782, 9.029, 19.68], [7.512, 3.974, 19.578], [0.47, 2.33, 21.788], [7.493, 7.534, 19.845], [5.721, 5.834, 21.788], [5.392, 4.084, 23.602], [9.904, 1.257, 15.446], [4.245, 5.831, 23.172], [8.252, 2.33, 21.602], [3.837, 10.001, 16.08], [1.587, 0.582, 22.07], [5.466, 5.858, 18.46], [7.272, 5.822, 18.761], [1.456, 0.477, 19.835], [8.37, 2.136, 19.354], [0.473, 9.331, 21.79], [8.247, 5.833, 21.601], [1.833, 3.029, 17.682], [7.951, 0.748, 17.811], [3.286, 4.277, 15.21], [1.582, 7.58, 22.066], [7.568, 10.194, 16.069], [4.943, 3.094, 15.466], [10.437, 9.212, 18.916], [2.956, 0.586, 23.546], [0.423, 9.995, 14.845], [0.149, 7.576, 23.6], [1.743, 4.962, 16.555], [5.392, 7.582, 23.603], [0.188, 6.251, 17.34], [4.344, 0.741, 19.544], [8.21, 0.582, 23.563], [3.718, 5.675, 19.556], [4.246, 2.331, 23.175], [5.81, 9.536, 18.956], [2.995, 5.828, 21.583], [8.986, 9.094, 15.068], [1.583, 4.08, 22.068], [3.001, 9.342, 21.585], [4.593, 7.417, 20.181], [5.727, 9.334, 21.793], [8.071, 9.376, 19.221], [7.97, 5.745, 16.718], [2.952, 4.083, 23.541], [9.504, 2.327, 23.185], [0.467, 5.829, 21.785], [8.202, 8.491, 17.431], [8.207, 7.582, 23.558], [6.837, 4.082, 22.084], [0.149, 4.078, 23.602], [0.582, 8.499, 16.26], [2.999, 2.329, 21.584], [4.482, 1.43, 16.249], [2.953, 7.584, 23.535], [9.8, 6.547, 14.297], [9.341, 7.359, 16.06], [9.506, 0.48, 19.956], [9.501, 5.828, 23.184], [3.044, 9.019, 17.76], [8.206, 4.081, 23.558], [8.256, 9.339, 21.602], [2.936, 2.523, 19.487], [0.153, 0.579, 23.605], [2.051, 7.632, 19.864], [6.841, 0.583, 22.087], [5.799, 9.523, 16.238], [5.726, 2.332, 21.794], [6.836, 7.583, 22.085], [2.751, 6.064, 17.787], [1.047, 5.863, 12.709], [0.462, 2.928, 17.586], [4.37, 3.725, 19.294], [1.32, 7.874, 18.026], [0.217, 10.407, 19.578], [1.188, 9.136, 13.198], [7.898, 4.517, 14.64], [6.418, 3.981, 16.447], [2.874, 5.374, 13.407], [7.248, 0.4, 14.223], [5.624, 0.296, 19.41], [1.314, 9.729, 10.526], [2.029, 0.262, 15.575], [0.079, 3.429, 16.302], [0.254, 3.009, 14.036], [0.526, 6.216, 13.903], [10.075, 2.706, 18.526], [7.42, 4.734, 15.907], [10.381, 2.49, 15.244], [1.957, 4.158, 20.025], [6.793, 0.808, 19.983]]}, "structure_after_r2SCAN": {"cell_angstrom": [10.5, 10.5, 29.0], "elements": "O O O Si O Si O Si O O O Si Si O Si O Si O O Si O O O Si Si O O O Si Si O Si O Si O Si O Si O Si O O Si O Si O O O O Si O O O O O O O O O O Si O Si O Si O O O O O Si O Hf Hf O Hf O O O O O O Hf O Hf Hf O Hf O Hf O O O O O Hf Hf Hf O O Hf O Hf O O O O Hf Hf O O O Hf O O O Hf O O Hf O O O Hf O O O O O O Hf O Hf O O O Hf O O Hf O O Hf O O B O Sn B O O O Sn O B O O O O B O B B O O", "tags": "111010011010001111101001000000111001010101100100101101010011110010001110222112122122121111221112111212121121212122121122212221212111212212121221111111111111111111111", "positions_angstrom": [[2.874, 5.578, 10.091], [3.413, 3.848, 12.087], [4.439, 0.2, 9.911], [3.048, 6.274, 8.625], [6.13, 6.443, 10.294], [3.704, 4.766, 6.16], [3.866, 1.414, 7.67], [4.289, 10.316, 11.474], [1.657, 5.852, 14.855], [5.513, 8.206, 5.545], [6.841, 4.619, 12.164], [8.765, 9.824, 6.478], [5.03, 0.634, 8.487], [2.208, 0.648, 5.721], [1.471, 10.198, 12.033], [5.624, 0.306, 12.248], [5.789, 7.572, 9.157], [8.033, 9.714, 11.805], [8.188, 0.996, 9.983], [8.962, 6.721, 6.669], [4.497, 6.464, 13.199], [8.94, 5.704, 7.949], [10.147, 10.12, 5.633], [4.703, 8.067, 13.169], [7.987, 1.631, 8.464], [7.657, 6.452, 5.698], [0.04, 3.918, 9.106], [5.44, 9.821, 7.596], [5.764, 9.775, 5.988], [8.961, 4.293, 8.745], [2.918, 0.472, 12.083], [6.866, 9.953, 12.916], [0.473, 1.322, 9.283], [3.611, 1.467, 6.07], [2.461, 5.691, 5.557], [6.452, 4.881, 10.611], [8.666, 0.412, 7.668], [10.19, 2.26, 12.622], [1.766, 6.825, 7.804], [0.466, 10.177, 9.22], [6.324, 6.992, 7.742], [7.836, 4.395, 9.894], [3.5, 4.11, 10.49], [6.371, 1.542, 8.537], [6.106, 6.777, 6.137], [0.228, 0.702, 12.582], [8.414, 3.063, 7.815], [5.112, 5.533, 5.734], [4.192, 8.702, 11.728], [1.471, 6.856, 6.195], [6.804, 8.874, 9.622], [9.555, 9.406, 9.582], [4.819, 0.511, 5.393], [5.112, 4.041, 10.153], [8.879, 8.308, 7.074], [6.087, 2.767, 13.781], [3.632, 4.993, 7.78], [3.628, 3.132, 5.747], [3.906, 8.75, 14.387], [0.425, 2.96, 11.398], [8.094, 9.831, 10.195], [6.281, 8.461, 13.274], [1.202, 9.896, 6.14], [1.726, 8.403, 5.66], [7.398, 3.555, 13.246], [1.096, 9.805, 7.744], [4.09, 7.516, 8.823], [7.354, 10.024, 5.661], [8.597, 2.592, 12.673], [2.507, 3.018, 9.774], [0.902, 2.776, 9.867], [10.402, 6.494, 5.927], [4.555, 8.968, 23.09], [9.812, 8.963, 23.102], [5.702, 0.215, 23.524], [4.062, 8.677, 19.594], [7.755, 3.626, 19.544], [0.775, 1.963, 21.706], [7.784, 7.186, 19.775], [6.027, 5.466, 21.705], [5.698, 3.717, 23.52], [10.06, 1.079, 15.402], [4.551, 5.464, 23.09], [8.558, 1.963, 21.519], [4.011, 9.8, 16.036], [1.893, 0.215, 21.988], [5.744, 5.513, 18.401], [7.542, 5.463, 18.713], [1.722, 0.094, 19.752], [8.638, 1.803, 19.29], [0.778, 8.964, 21.707], [8.553, 5.466, 21.519], [2.082, 2.742, 17.592], [8.173, 0.508, 17.729], [3.47, 4.112, 15.122], [1.887, 7.213, 21.984], [7.737, 9.959, 16.027], [5.112, 2.912, 15.434], [10.676, 8.85, 18.86], [3.261, 0.219, 23.463], [0.588, 9.825, 14.855], [0.455, 7.209, 23.518], [1.928, 4.697, 16.483], [5.697, 7.215, 23.521], [0.414, 6.008, 17.279], [4.622, 0.396, 19.434], [8.516, 0.215, 23.481], [3.976, 5.324, 19.458], [4.552, 1.964, 23.092], [6.096, 9.177, 18.898], [3.3, 5.461, 21.501], [9.176, 8.888, 15.025], [1.889, 3.713, 21.985], [3.306, 8.975, 21.502], [4.852, 7.062, 20.096], [6.033, 8.968, 21.711], [8.323, 9.024, 19.165], [8.218, 5.463, 16.675], [3.258, 3.716, 23.458], [9.809, 1.96, 23.102], [0.772, 5.462, 21.702], [8.386, 8.232, 17.346], [8.512, 7.215, 23.476], [7.143, 3.715, 22.001], [0.454, 3.712, 23.52], [0.784, 8.254, 16.196], [3.305, 1.962, 21.502], [4.648, 1.237, 16.186], [3.258, 7.217, 23.453], [9.915, 6.364, 14.197], [9.546, 7.135, 15.997], [9.771, 0.139, 19.871], [9.807, 5.461, 23.101], [3.283, 8.71, 17.679], [8.511, 3.714, 23.475], [8.561, 8.972, 21.52], [3.207, 2.174, 19.38], [0.459, 0.212, 23.522], [2.322, 7.288, 19.765], [7.147, 0.216, 22.005], [5.958, 9.308, 16.206], [6.032, 1.965, 21.712], [7.142, 7.216, 22.002], [3.004, 5.735, 17.7], [1.211, 5.794, 12.612], [0.714, 2.64, 17.54], [4.629, 3.368, 19.14], [1.563, 7.595, 17.944], [0.471, 10.054, 19.506], [1.314, 9.07, 13.158], [8.009, 4.378, 14.542], [6.643, 3.722, 16.392], [3.003, 5.242, 13.355], [7.377, 0.233, 14.217], [5.904, -0.057, 19.33], [1.374, 9.715, 10.488], [2.174, 0.063, 15.652], [0.275, 3.199, 16.294], [0.299, 2.9, 14.008], [0.644, 6.043, 13.811], [10.356, 2.382, 18.497], [7.616, 4.508, 15.844], [10.507, 2.322, 15.208], [2.246, 3.806, 19.942], [7.069, 0.45, 19.916]]}, "run_times": ["melt and quench of 2 cells with the learned potential PET-MAD, 64 runs (165 atoms): 3,891 to 7,274 s each on 4 vCPUs (AMD EPYC).", "r²SCAN relaxation, 127 runs (165 atoms): 132 to 909 s each on 16 vCPUs (AMD EPYC, Intel Xeon).", "HSE06 single point, 4 runs (165 atoms): 714 to 772 s each on 16 vCPUs (Intel Xeon)."]}